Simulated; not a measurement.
{"fragment": "C2H6", "formula": "C2H6", "face": "Ir(100)", "about": "Part of a network of reactions for the thermal atomic layer deposition of Ir on itself. The slab was cut from the crystal at rev-vdW-DF2's lattice (a = 3.859 Å), and is 7.7 Å thick, with its lowest 60% of atoms held. In rev-vdW-DF2 its surface energy is 22% above that of the lowest face that was tried, (111). In rev-vdW-DF2's tests of this slab with Cl, CO and an adatom, a finer k-mesh than the energies' moved an energy of adsorption by up to 0.009 eV (0.5%), a wider cell (where the site was the same) by 0.02 eV (0.9%), and more held layers by 0.06 eV (3.3%), where the percentages are of those energies' mean size. This face is as it was cut. A real clean Ir(100) takes on a denser, nearly hexagonal top layer, which many adsorbates undo, and which wasn't calculated.", "method": "Plane-wave PAW DFT. rev-vdW-DF2 made the structures and vibrations, from starts that learned potentials proposed, and r²SCAN+rVV10, optB88-vdW and RPBE are single points on those structures. optB88-vdW is close kin to rev-vdW-DF2, so their agreement shows little, and RPBE has no dispersion, so it binds large fragments too weakly. A star marks what is adsorbed. Each fragment is alone in its cell on a clean face, where a film that grows is crowded and rough. Energies are electronic, with no zero-point energy unless they say so. The slab is Ir80, with its lowest 48 atoms held, in a cell of 1.19 nm² by 25 Å, with a dipole correction. Its k-mesh is 2×2 shifted for structures and 3×3 shifted for energies, which are extrapolated from a Gaussian smearing of 0.2 eV. Each energy had a search for lower electronic states. rev-vdW-DF2's also tested for a magnet, and the other methods have spin only where it found one. Free molecules and solids were relaxed in rev-vdW-DF2 too, in cells and meshes of their own, and each method has one cutoff for them and the slab. Atoms count as bonded within 1.22 times the sum of their covalent radii plus 0.1 Å, and hollows of different stacking aren't told apart. Wavenumbers are with the slab held still, so by the reduced mass the stretch of a bond to one of its atoms is too low, by up to about half where that atom is much the lighter.", "search": "The learned potential PET-MAD relaxed 40 starts, which were made by docking it at random sites. It then tried 16 changes to the lowest. Another learned potential relaxed 96 more starts. DFT relaxed 5 of the proposed structures.", "known_errors": ["Against 9 binding energies of H, O and small molecules on Ru, Rh and Ir, derived from measurements, the mean absolute error was 0.33 eV (29% of the mean size) in rev-vdW-DF2, 0.49 (43%) in r²SCAN+rVV10, 0.33 (29%) in optB88-vdW and 0.29 (25%) in RPBE. In rev-vdW-DF2, all of them were too strong. RPBE's error is mostly that of NH₃ and two alkanes, which it binds too weakly or not at all. In rev-vdW-DF2, 7 differences between them of over 0.2 eV (0.61 on average) were 25% off, and 100% had the right sign. So rev-vdW-DF2 missed our pass mark (0.2 eV and 25%, with differences under 50% off and 85% right in sign). Trends between faces are barely tested. No measured case had a halogen, a precursor or a large ligand, or was on Mo or a compound.", "A random 75 early fragments were searched again, about three times as hard and from another seed. In rev-vdW-DF2 that found a state over 0.1 eV lower (3% of a mean formation energy) in 6 of them, by at most 0.8 eV. The larger ones among them had had about 50 to 65 starts on PET-MAD, where later ones have 112."], "adsorption_energy_eV": {"reaction": "C2H6(g) → C2H6*", "rev-vdW-DF2": -0.3, "r²SCAN+rVV10": -0.4, "optB88-vdW": -0.35, "RPBE": 0.21, "range": "0.61 eV, 194% of their mean size (0.10 eV without RPBE)", "signs": "differ, but only by RPBE's"}, "formation_energy_eV": {"reaction": "2 CH4(g) → C2H6* + H2(g)", "rev-vdW-DF2": 0.41, "r²SCAN+rVV10": 0.41, "optB88-vdW": 0.36, "RPBE": 1.04, "range": "0.68 eV, 123% of their mean size (0.05 eV without RPBE)", "signs": "agree"}, "desorption": {"about": "Whole, by detailed balance with an ideal gas, assuming that every collision sticks with no barrier, on 15 sites a nm². It may react sooner. The adsorbate's atoms vibrate harmonically on a rigid slab, with imaginary modes and those under 50 cm⁻¹ raised to that, which understates the entropy of what is loosely bound.", "°C": [200, 300, 400], "rev-vdW-DF2_zero_point_change_on_adsorbing_eV": -0.03, "free_energy_of_adsorption_at_10_Pa_eV": {"rev-vdW-DF2": [0.65, 0.84, 1.03], "r²SCAN+rVV10": [0.55, 0.75, 0.94], "optB88-vdW": [0.6, 0.79, 0.98]}, "log10_rate_constant_per_s": {"rev-vdW-DF2": [11.1, 11.5, 11.8], "r²SCAN+rVV10": [10.1, 10.7, 11.1], "optB88-vdW": [10.6, 11.1, 11.5], "range": [1.0, 0.8, 0.7]}, "unbound_at_this_structure_or_too_weakly_bound_for_a_rate_in": ["RPBE"]}, "in_rev-vdW-DF2": {"bonded": "no bond to the slab", "bonds_to_the_slab_Å": "none, and the nearest contact is 2.33 Å", "own_bonds_Å": {"C1–H2": 1.1, "C1–H3": 1.1, "C1–H4": 1.12, "C1–C5": 1.52, "C5–H6": 1.12, "C5–H7": 1.1, "C5–H8": 1.1}, "bader_charge_e": 0.03, "bader_charges_e": {"C1": 0.03, "H2": 0.01, "H3": 0.0, "H4": -0.02, "C5": 0.03, "H6": -0.03, "H7": 0.0, "H8": 0.01}, "work_function_eV": {"clean": 5.81, "with_it": 5.45}, "largest_move_of_a_slab_atom_Å": 0.02, "wavenumbers_cm-1": "23 37 71 79 106 134 313 770 793 993 1130 1166 1332 1346 1381 1389 1423 1426 2678 2720 2962 2967 3006 3019", "structure_Å": "C1 0.00 0.00 3.29; H2 0.56 0.36 4.17; H3 0.04 -1.10 3.28; H4 0.57 0.35 2.39; C5 -1.42 0.53 3.27; H6 -1.96 0.19 2.34; H7 -1.46 1.63 3.27; H8 -2.02 0.15 4.11"}, "run_times": ["a search for a fragment's poses with the learned potential PET-MAD (88 atoms): 274 s on 16 vCPUs (Intel Xeon).", "relaxations with a learned potential, and not DFT (88 atoms): 16 s on one shared H100.", "rev-vdW-DF2 relaxation of a slab, 6 runs (80 to 88 atoms): 58 to 748 s each on 16 vCPUs (AMD EPYC, Intel Xeon).", "rev-vdW-DF2 single point on a slab, with a search for lower electronic states, 3 runs (80 to 88 atoms): 29 to 641 s each on 16 vCPUs (AMD EPYC, Intel Xeon).", "r²SCAN+rVV10 single point on a slab, with a search for lower electronic states, 2 runs (80 to 88 atoms): 193 to 453 s each on 16 vCPUs (AMD EPYC, Intel Xeon).", "optB88-vdW single point on a slab, with a search for lower electronic states, 2 runs (80 to 88 atoms): 49 to 107 s each on 16 vCPUs (AMD EPYC, Intel Xeon).", "RPBE single point on a slab, with a search for lower electronic states, 2 runs (80 to 88 atoms): 56 to 88 s each on 16 vCPUs (AMD EPYC).", "rev-vdW-DF2 force constants of an adsorbate by finite differences in the DFT code, 2 runs (88 atoms): 700 to 1,057 s each on 16 vCPUs (AMD EPYC)."]}